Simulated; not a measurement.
{"formula": "Ca2Pd3InGa4", "space_group": "P-4m2", "property": "orbital make-up of the electronic states", "method": {"name": "r²SCAN, with Löwdin's projections of the states", "program": "our DFT code", "known_error": "In our tests on 61 crystals, our DFT code and VASP agreed within 0.05 eV on a centre and 1 point on a share nine times in ten, but another choice of orbitals often changes a share by 10 to 60% of itself, and typically moves a centre by 0.1 eV, or by 0.3 for an early metal's d and 0.7 for a metal's p."}, "notes": ["Our DFT code projects the states on free atoms' orbitals, made orthogonal by Löwdin's method, and our own script averages over energy, so counts and shares are approximate.", "A shell's centre is the mean energy of the middle 80% of its filled states, over all its element's atoms, and its marks are the means around their 10% and 90% points. Its count includes its share of the bonds, so a formally empty shell has one too.", "Energies are from the Fermi level, and states are counted down to −12 eV, or −17 for In 5s, In 5p, Ga 4s and Ga 4p. A shell may have gaps between its marks, so its centre is a mean and needn't be a level. Weight in a distant band can pull a mark far out, and the centre too.", "Densities of states are of both spins, and are converged to about 5%, except beside narrow peaks and in dips. Those at the Fermi level are averaged over about 0.1 eV, so beside a steep edge they take in its tail.", "The rest of the states lies in shells that aren't named, such as most elements' outer s, or in no orbital, as between the atoms. Most metals' empty p shells aren't projected on, so their neighbours' counts and shares take in part of that weight.", "The empty d shell of Ca is projected on for the shares, and not for the counts.", "The d shell of Ca is wide enough to take in part of the neighbours' states, so its weight at the Fermi level can be too high.", "These states are calculated without spin–orbit coupling, which would split In 5p."], "structure": {"cell": {"a": 4.229, "c": 11.004}, "sites": [["Ca", "2g", 0, 0.5, 0.2588], ["Pd", "1a", 0, 0, 0], ["Pd", "2g", 0, 0.5, 0.6261], ["In", "1b", 0.5, 0.5, 0], ["Ga", "1c", 0.5, 0.5, 0.5], ["Ga", "1d", 0, 0, 0.5], ["Ga", "2g", 0, 0.5, 0.8504]], "relaxed_in": "r²SCAN", "starting_structure": "a calculated one from the Alexandria database"}, "values": {"filled_shells": {"Pd 4d": {"electrons_per_atom": 9.3, "centre_eV": -3.4, "lower_mark_eV": -4.7, "upper_mark_eV": -2.0}, "In 5s": {"electrons_per_atom": 1.0, "centre_eV": -6.27, "lower_mark_eV": -9.1, "upper_mark_eV": -1.4}, "In 5p": {"electrons_per_atom": 2.3, "centre_eV": -3.54, "lower_mark_eV": -7.5, "upper_mark_eV": -0.6}, "Ga 4s": {"electrons_per_atom": 1.2, "centre_eV": -6.46, "lower_mark_eV": -8.9, "upper_mark_eV": -1.5}, "Ga 4p": {"electrons_per_atom": 2.3, "centre_eV": -2.81, "lower_mark_eV": -6.5, "upper_mark_eV": -0.4}}, "states_at_the_fermi_level_per_eV_per_atom": 0.46, "mean_states_per_eV_per_atom_in_ranges_from_the_fermi_level": {"−1.5 to 0 eV": 0.46, "−0.3 to 0 eV": 0.48, "0 to 0.3 eV": 0.46, "0 to 1.5 eV": 0.37}, "shares_at_the_fermi_level_percent": {"Ga 4p": 48, "Ca 3d": 17, "Pd 4d": 16, "In 5p": 6, "Ga 4s": 5, "In 5s": 1, "the rest": 7}, "states_at_the_fermi_level_per_eV_per_atom_of_its_element": {"Ca 3d": 0.4, "Pd 4d": 0.25, "In 5s": 0.039, "In 5p": 0.29, "Ga 4s": 0.057, "Ga 4p": 0.55}}, "ground_state": {"method": "r²SCAN", "program": "our DFT code", "energy_above_hull_meV_per_atom": 53, "magnetic_order": "none"}, "notes_on_the_results": {"notes": ["Within 1.5 eV of the Fermi level the density of states, per eV and atom and averaged over about 0.1 eV, is highest (0.51) at −1.20 eV. Within 1.5 eV of the Fermi level it is lowest (0.27) at +1.40 eV."]}, "run_times": {"this_property": ["Our DFT code, r²SCAN single point with density of states, 2 runs (10 atoms, 324 k-points, 1,536-point k-mesh for the density of states): 27 to 34 s each on 16 vCPUs (AMD EPYC).", "Of these, the runs added for the analysis of the shells (methods run: r²SCAN) used 7.2 vCPU-minutes.", "Of these, the runs added for the analysis of the Fermi level (methods run: r²SCAN) used 9.1 vCPU-minutes.", "A calculation may also rest on runs that weren't added for it."]}}